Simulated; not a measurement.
{"reaction": "Co(CF3)(CO)4 → Co(CF3)(CO)3 + CO", "what": "Loss of CO from tetracarbonyl(trifluoromethyl)cobalt as a neutral molecule, in the gas", "ligands": {"CF3": "trifluoromethyl", "CO": "carbonyl"}, "about": "Each species is calculated as one uncharged molecule in vacuum, in its lowest form found, whatever its form in a real solid, liquid or vapour. Molecules are chosen to fill series, and some have never been made.", "series": ["Loss of CO from Co(CO)4Z as a neutral molecule, in the gas"], "method": {"program": "The DFT code, in Gaussian basis sets, with all electrons and scalar relativity (X2C).", "structures": "Shapes, conformers and spins were searched with the learned potential OrbMol-v2. The lowest few of each spin were then relaxed in PBE0-D3(BJ), which also gave the harmonic vibrations. That used x2c-TZVPPall on C and H, and the energies' basis on other atoms.", "energies": "Single points on those structures, each with a search for lower electronic states, in x2c-TZVPPall (quadruple zeta from K on) with added diffuse functions, and with no counterpoise correction. Open shells are unrestricted, and so is a singlet where that lowers it. Each species has the spin that is lowest in ωB97M-V, which is the main method. ωB97M(2) is a double hybrid. Its second-order term can fail badly for a partly filled d shell, above all in the first row.", "CCSD(T)": "On restricted Hartree–Fock orbitals, in x2c-TZVPPall, plus MP2's change on going to x2c-QZVPPall with added diffuse functions. Hf to Hg instead have cc-pwCVTZ-PP and cc-pwCVQZ-PP, with core potentials. The valence is correlated, with any shells just under it, and the rest is frozen. It isn't extrapolated to a complete basis.", "thermal_terms": "An ideal gas at 1 bar, of rigid rotors with PBE0-D3(BJ)'s unscaled harmonic vibrations. The entropy of modes under about 100 cm⁻¹ is damped by Grimme's formula. Only one conformer counts, so entropies and free energies of floppy molecules are rough. All the methods share these terms, and the spin–orbit shift.", "charges_and_bond_orders": "Intrinsic charges and spin populations come from the DFT code's own form of intrinsic atomic orbitals, and bond orders are Wiberg–Mayer indices in similar orbitals.", "spin_orbit_coupling": "Only degenerate radicals' first-order lowering is counted, from their PBE0 orbitals, or for a free atom from the DFT code's built-in PBE atom."}, "check_against_measurements": "On 25 measured binding enthalpies of neutral ligands (mostly CO on transition metals, and amines and ethers on group 13), ωB97M-V is off by a mean of 13 kJ/mol (12%), and misses the marks that were set beforehand. Its changes between like molecules are 52% off, and 23 of the 27 clear ones have the right sign. The other methods' mean errors are PBE0-D3(BJ) 14% (a miss), r²SCAN-D4 17% (a miss), ωB97M(2) 27% (a miss), CCSD(T) 9.9% on 18. CCSD(T)'s leaves out 2 cases with a free Cu atom or opposed spins, withheld by a rule made after this check showed that such values can be far off.", "check_of_the_search": "Of 139 random reactions that were searched again, with 2.5 times the effort and other random starts, 0 of 263 species and 2 of 32 saddles came out over 4 kJ/mol lower. The largest fall in a barrier was 41 kJ/mol (13%). The reaction enthalpies moved by a mean of 0.1 kJ/mol (0.04%). That leaves out 1 whose repeat hadn't ended.", "doubts": ["Some of these results are doubtful; see the notes after them."], "products_less_reactants": {"enthalpy_at_298_K_kJ_per_mol": {"ωB97M-V": 117.6, "PBE0-D3(BJ)": 134.0, "r²SCAN-D4": 161.3, "ωB97M(2)": 181.2, "CCSD(T)": 138.6}, "agreement": "The 5 values agree on its sign. They span 64 kJ/mol, or 54% of ωB97M-V's.", "its_parts_kJ_per_mol": {"ωB97M-V electronic energy": 124.6, "spin–orbit shift": 0.0, "PBE0-D3(BJ) zero-point energy": -10.5, "heating to 298 K": 3.5}, "PBE0-D3(BJ)_entropy_at_298_K_J_per_mol_K": 177, "ωB97M-V_Gibbs_energy_at_1_bar_kJ_per_mol": {"298 K": 65, "500 K": 29, "700 K": -7}, "D3(BJ)_dispersion's_part_of_PBE0's_value_kJ_per_mol": 10.0}, "the_broken_bond_in_PBE0-D3(BJ)": {"ligand": "CO", "distances_Å": {"Co–C": 1.796}, "bond_order": 0.63, "relaxed_force_constant_N_per_m": 236, "ligand's_intrinsic_charge_e": -0.09, "ligand's_Bader_charge_e": -0.07, "electronic_energy_to_part_the_unrelaxed_fragments_kJ_per_mol": 178, "their_relaxation_afterwards_kJ_per_mol": {"the rest": -37, "the ligand": 0}}, "ceilings_on_the_rate": {"method": "A rough ceiling, as no path was searched: the equilibrium constant, times the rate at which the two products would rejoin if every collision of hard spheres 5 Å across did so, and at most kT/h. A barrier to rejoining, a change of spin or the need to line up makes the real rate lower, perhaps by powers of ten. It's the forward rate alone, in the high-pressure limit, so a small molecule at a reactor's pressure can be far slower, and a surface far faster. The rates aren't checked against measurements, and an error of 10 kJ/mol changes one 8-fold at 300 °C. The methods share their entropies, whose error can be tenfold too, and isn't in the spread.", "200 °C": {"log10_of_the_rate_per_s": {"ωB97M-V": 6.2, "PBE0-D3(BJ)": 4.4, "r²SCAN-D4": 1.4, "ωB97M(2)": -0.8, "CCSD(T)": 3.9}, "spread_across_methods_in_powers_of_ten": 7.0, "in_ωB97M-V": {"set_by": "the products' parting", "ΔH_kJ_per_mol": 117, "log10_of_the_prefactor_of_exp(−ΔH/RT)_per_s": 19.1}}, "300 °C": {"log10_of_the_rate_per_s": {"ωB97M-V": 8.4, "PBE0-D3(BJ)": 6.9, "r²SCAN-D4": 4.5, "ωB97M(2)": 2.6, "CCSD(T)": 6.5}, "spread_across_methods_in_powers_of_ten": 5.8, "in_ωB97M-V": {"set_by": "the products' parting", "ΔH_kJ_per_mol": 116, "log10_of_the_prefactor_of_exp(−ΔH/RT)_per_s": 19.0}}, "400 °C": {"log10_of_the_rate_per_s": {"ωB97M-V": 10.0, "PBE0-D3(BJ)": 8.7, "r²SCAN-D4": 6.6, "ωB97M(2)": 5.1, "CCSD(T)": 8.4}, "spread_across_methods_in_powers_of_ten": 4.9, "in_ωB97M-V": {"set_by": "the products' parting", "ΔH_kJ_per_mol": 115, "log10_of_the_prefactor_of_exp(−ΔH/RT)_per_s": 18.9}}}, "species": [{"species": "Co(CF3)(CO)4", "name": "tetracarbonyl(trifluoromethyl)cobalt", "formula": "C5CoF3O4", "spin": "singlet", "spins_tried": ["singlet", "triplet"], "starts_relaxed": {"by the learned potential": 22, "by DFT, until clearly higher": 2}, "in_PBE0-D3(BJ)": {"bonds_to_the_centre": [{"ligand": "CF3", "count": 1, "distances_Å": {"Co–C": 1.972}, "bond_order": 0.55, "relaxed_force_constant_N_per_m": 190, "ligand's_intrinsic_charge_e": -0.34}, {"ligand": "CO", "count": 4, "distances_Å": {"Co–C": 1.796}, "bond_order": 0.63, "relaxed_force_constant_N_per_m": 236, "ligand's_intrinsic_charge_e": -0.09}], "angles_degrees": {"C–Co–C": [87, 93, 120, 180]}, "centre's_charge_e": {"intrinsic": 0.66, "Bader": 0.65}, "dipole_moment_D": 2.94, "highest_filled_level_eV": -8.06, "orbital_gap_eV": 6.47, "zero_point_energy_kJ_per_mol": 126.6, "entropy_at_298_K_J_per_mol_K": 472, "strongest_harmonic_infrared_bands_[cm⁻¹,km/mol]": [[600, 108], [1094, 463], [1120, 447], [2160, 2567], [2227, 107]], "atoms_Å": "Co 0.000 0.000 0.000; F -0.277 -1.956 1.969; C -0.904 -0.843 1.537; F -0.987 -0.028 2.608; F -2.170 -1.217 1.261; C -1.301 1.238 0.049; O -2.123 2.015 0.083; C 1.431 0.170 1.072; O 2.331 0.275 1.750; C -0.279 -1.544 -0.875; O -0.457 -2.518 -1.422; C 0.822 0.766 -1.395; O 1.342 1.249 -2.276"}}, {"species": "Co(CF3)(CO)3", "name": "tricarbonyl(trifluoromethyl)cobalt", "formula": "C4CoF3O3", "spin": "singlet", "spins_tried": ["singlet", "triplet"], "electronic_energies_of_other_low_spins_over_this_one_kJ_per_mol": {"triplet": {"ωB97M-V": 5.0, "PBE0-D3(BJ)": 9.1, "r²SCAN-D4": 36.5, "ωB97M(2)": 130.9}}, "starts_relaxed": {"by the learned potential": 34, "by DFT, until clearly higher": 6}, "in_PBE0-D3(BJ)": {"bonds_to_the_centre": [{"ligand": "CF3", "count": 1, "distances_Å": {"Co–C": 1.961}, "bond_order": 0.55, "relaxed_force_constant_N_per_m": 184, "ligand's_intrinsic_charge_e": -0.41}, {"ligand": "CO", "count": 3, "distances_Å": {"Co–C": 1.777}, "bond_order": 0.74, "relaxed_force_constant_N_per_m": 233, "ligand's_intrinsic_charge_e": -0.02}], "angles_degrees": {"C–Co–C": [88, 94, 151, 173]}, "centre's_charge_e": {"intrinsic": 0.49, "Bader": 0.66}, "dipole_moment_D": 3.23, "highest_filled_level_eV": -7.68, "orbital_gap_eV": 4.41, "zero_point_energy_kJ_per_mol": 102.7, "entropy_at_298_K_J_per_mol_K": 452, "strongest_harmonic_infrared_bands_[cm⁻¹,km/mol]": [[1081, 200], [1090, 230], [1121, 451], [2150, 2149], [2222, 139]], "atoms_Å": "Co 0.000 0.000 0.000; F -1.143 1.526 -2.067; C 0.055 1.234 -1.523; F 0.824 0.765 -2.538; F 0.619 2.425 -1.194; C -0.259 -1.316 -1.167; O -0.546 -2.141 -1.884; C -0.619 1.350 0.978; O -1.128 2.162 1.578; C 0.167 -1.098 1.392; O 0.307 -1.791 2.277"}}, {"species": "CO", "name": "carbon monoxide", "formula": "CO", "smiles": "[C-]#[O+]", "spin": "singlet"}], "notes_on_the_results": {"doubts": ["In ωB97M-V the triplet of Co(CF3)(CO)3 is only 5 kJ/mol higher, which is too little to be sure of its spin.", "CCSD(T) is unsure for Co(CF3)(CO)4, whose T1 diagnostic is 0.040.", "CCSD(T) is unsure for Co(CF3)(CO)3, whose T1 diagnostic is 0.042."]}, "run_times": ["search over shapes, conformers and spins, with the learned potential OrbMol-v2, 3 runs (2 to 13 atoms): 11 to 103 s each on 4 vCPUs (AMD EPYC, Intel Xeon).", "PBE0-D3(BJ) relaxations and vibrations, in the DFT code, 2 runs (11 to 13 atoms): 439 to 1,789 s each on 8 vCPUs (AMD EPYC).", "single points in four functionals, with PBE0's charges and bond orders, in the DFT code, 3 runs (11 to 13 atoms): 175 to 316 s each on 8 vCPUs (AMD EPYC).", "PBE0-D3(BJ) relaxations and vibrations, in the DFT code (2 atoms): 6 s on 4 vCPUs (AMD EPYC).", "single points in four functionals, with PBE0's charges and bond orders, in the DFT code (2 atoms): 9 s on 4 vCPUs (AMD EPYC).", "CCSD(T) in a triple-zeta basis, and MP2 in a quadruple-zeta one, in the DFT code, in which at least one calculation stopped for want of memory (13 atoms): 91 s on 16 vCPUs (AMD EPYC).", "CCSD(T) in a triple-zeta basis, and MP2 in a quadruple-zeta one, in the DFT code (13 atoms): 987 s on 32 vCPUs (AMD EPYC).", "CCSD(T) in a triple-zeta basis, and MP2 in a quadruple-zeta one, in the DFT code (11 atoms): 834 s on 16 vCPUs (AMD EPYC).", "CCSD(T) in a triple-zeta basis, and MP2 in a quadruple-zeta one, in the DFT code (2 atoms): 3 s on 4 vCPUs (AMD EPYC).", "PBE0-D3(BJ) single points of the two unrelaxed fragments, in the DFT code (11 atoms): 60 s on 4 vCPUs (AMD EPYC)."]}